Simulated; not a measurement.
{"formula": "Ba2IrO5", "space_group": "Pnma", "property": "lattice thermal conductivity", "of": {"temperature_K": 300}, "method": {"name": "the phonons' Boltzmann equation with three-phonon, four-phonon and isotope scattering but none by spins, and wave-like tunnelling between branches, on forces from r²SCAN", "program": "The DFT code, phono3py 4.13 and FourPhonon 1.3, with our own scripts for the force constants", "known_error": "In our test of r²SCAN near 300 K on 44 crystals that are bonded in three dimensions, it lay typically 13% above single crystals' measured values and 50% above polycrystals', and one in ten was off by a factor of 2. None of those was a metal or a magnet, or held hydrogen."}, "notes": ["The crystal is taken as perfectly ordered, and any mixing of its elements on one kind of site, as in a solid solution, would usually lower the conductivity, and greatly if their masses differ widely.", "The conductivity is a mean over directions, for the perfect lattice as it is at 0 K, whether or not that survives to this temperature.", "The force constants were fitted to the forces in 46 randomly displaced supercells, with Born charges found by perturbation theory with PBEsol+U, on the crystal as relaxed in that, with a U of 2.5 eV on Ir.", "The forces are those of the antiferromagnetic state that was calculated, at 0 K. Heat that the spins carry is left out, and so is their scattering of phonons. That scattering would lower the lattice's part, above all where the spins are disordered. In our test at 300 K, MnF₂, MnO and MnTe, and NiO and Fe₂O₃ with a U, came out at 0.7 to 1.4 times their measured conductivities, but Cr₂O₃ at 3.4 times.", "The strongest bonds set the cubic forces' share, which says little of a loosely held atom.", "The carriers' medians are weighted by the heat that each mode carries, and that of the free path needn't be the product of the other two. These medians follow whichever modes still carry the heat, so more scattering can raise them.", "The carriers' speed along a direction is only its part that way, and the figures that name no direction are of the mean.", "Branches are counted from the lowest at each wavevector.", "The phonons' mesh has 147 wavevectors, and a listed mode's share of the heat is that of all its equivalent wavevectors together. The modes nearest Γ also stand for the longer waves that the mesh misses, so their shares, and those of the lowest frequencies, depend on the mesh.", "Tunnelling between branches is in the conductivity, and is left out of the shares of the heat and of the medians.", "The grains' walls are taken to scatter every phonon. The values by axis within one grain have the bulk crystal's tunnelling.", "An element's sites are numbered in the order in which the structure lists them.", "The heat capacity and the diffusivity too are the vibrations' alone.", "Wavevectors q are in the reciprocal axes of the conventional cell.", "The values leave out spin–orbit coupling.", "The remaining notes are on the crystal's structure and ground state.", "With spin–orbit coupling a gap in r²SCAN is usually too narrow, so it needn't be nearer the real one than the gap without.", "The magnetic orders were compared without spin–orbit coupling, which is strong on Ir, and can change which is lowest.", "r²SCAN can choose the wrong magnetic order, or give one to a crystal that really has none."], "caution": "The crystal's structure or ground state is in some doubt; see the notes after the results.", "structure": {"cell": {"a": 7.348, "b": 5.684, "c": 11.553}, "sites": [["Ba", "4c", 0.0165, 0.25, 0.2128], ["Ba", "4c", 0.3358, 0.25, 0.9202], ["Ir", "4c", 0.3307, 0.25, 0.5637], ["O", "4a", 0, 0, 0], ["O", "4c", 0.2077, 0.25, 0.4127], ["O", "4c", 0.4752, 0.25, 0.6985], ["O", "8d", 0.1803, 0.0092, 0.6182]], "relaxed_in": "r²SCAN", "starting_structure": "a calculated one from the Alexandria database"}, "values": {"conductivity_W_per_m_K": 1.6, "conductivity_by_axis_W_per_m_K": {"a": 1.3, "b": 2.4, "c": 1.1}, "isotopically_pure_conductivity_W_per_m_K": 1.6, "conductivity_in_100_nm_grains_W_per_m_K": 1.3, "conductivity_by_axis_within_one_100_nm_grain_W_per_m_K": {"a": 1.1, "b": 2.0, "c": 0.9}, "frequency_below_which_heat_is_carried_in_100_nm_grains_cm-1": {"50%": 51, "90%": 214}, "percent_of_heat_by_the_lowest_three_branches_in_100_nm_grains": 43, "lattice_thermal_diffusivity_mm2_per_s": 0.71, "isochoric_heat_capacity_MJ_per_m3_K": 2.25, "heat_carriers": {"median_free_path_nm": 13, "median_speed_km_per_s": 2.2, "median_lifetime_ps": 5.9, "percent_of_heat_capacity_that_carries_half_the_heat": 0.76}, "heat_carriers_along_the_best_direction": {"median_speed_km_per_s": 1.7, "median_lifetime_ps": 4.6, "percent_of_heat_capacity_that_carries_half_the_heat": 0.81}, "heat_carriers_along_the_worst_direction": {"median_speed_km_per_s": 1.6, "median_lifetime_ps": 7.6, "percent_of_heat_capacity_that_carries_half_the_heat": 0.22}, "frequency_below_which_heat_is_carried_cm-1": {"50%": 47, "90%": 175}, "percent_of_heat_by_frequency_cm-1": {"0 to 50": 57, "50 to 100": 26, "100 to 150": 6, "150 to 200": 2, "200 to 250": 2, "250 to 300": 1, "300 to 350": 2, "over 350": 3}, "percent_of_heat_by_branch": {"1": 22, "2": 22, "3": 4, "4": 11, "5": 3, "6": 4, "7 to 96": 34}, "modes_that_carry_the_most_heat": [{"branch": 4, "at": "q = (0, 1/7, 0)", "equivalent_wavevectors": 2, "frequency_cm-1": 40, "speed_km_per_s": 4.4, "lifetime_ps": 14, "percent_of_heat": 4.7}, {"branch": 4, "at": "q = (1/7, 1/7, 0)", "equivalent_wavevectors": 4, "frequency_cm-1": 47, "speed_km_per_s": 3.9, "lifetime_ps": 8.3, "percent_of_heat": 3.4}, {"branch": 1, "at": "q = (0, 1/7, 0)", "equivalent_wavevectors": 2, "frequency_cm-1": 20, "speed_km_per_s": 2.4, "lifetime_ps": 33, "percent_of_heat": 3.3}, {"branch": 2, "at": "q = (1/7, 1/7, 1/3)", "equivalent_wavevectors": 8, "frequency_cm-1": 35, "speed_km_per_s": 2.2, "lifetime_ps": 10, "percent_of_heat": 2.7}, {"branch": 1, "at": "q = (1/7, 1/7, 0)", "equivalent_wavevectors": 4, "frequency_cm-1": 26, "speed_km_per_s": 2.5, "lifetime_ps": 16, "percent_of_heat": 2.7}, {"branch": 2, "at": "q = (1/7, 0, 0)", "equivalent_wavevectors": 2, "frequency_cm-1": 16, "speed_km_per_s": 2.4, "lifetime_ps": 39, "percent_of_heat": 2.6}, {"branch": 1, "at": "q = (1/7, 0, 0)", "equivalent_wavevectors": 2, "frequency_cm-1": 15, "speed_km_per_s": 2.3, "lifetime_ps": 38, "percent_of_heat": 2.5}, {"branch": 3, "at": "q = (1/7, 0, 0)", "equivalent_wavevectors": 2, "frequency_cm-1": 28, "speed_km_per_s": 4.1, "lifetime_ps": 12, "percent_of_heat": 2.4}], "heat_capacity_weighted_anharmonic_linewidth_percent_of_frequency": 2.9, "cubic_forces_at_classical_thermal_displacements_percent_of_harmonic": 18, "four_phonon_percent_of_heat_carrying_phonons_scattering": 11, "tunnelling_percent_of_conductivity": 19}, "ground_state": {"method": "r²SCAN", "program": "dft", "energy_above_hull_meV_per_atom": 0, "magnetic_order": "antiferromagnetic"}, "notes_on_the_results": {"notes": ["The conductivity would be 12% higher without four-phonon scattering, and unchanged in the relaxation-time approximation.", "Our own correction for the longest sound waves, which phono3py's mesh samples poorly, gives 14% of the conductivity.", "Tunnelling isn't calculated again for the mean values without four-phonon scattering, with one isotope of each element and in grains, but is held at 0.30 W/(m K).", "By the fitted force constants, the lowest optical mode at Γ is 38 cm⁻¹, with 57% of its kinetic energy on Ba (47% on Ba2 and 10% on Ba1), 24% on O (12% on O4) and 19% on Ir; and the lowest mode of the waves that double the cell, at q = (0, 0, 1/2), is 33 cm⁻¹, moving the atoms mostly along a, with 58% of its kinetic energy on Ba (35% on Ba2 and 23% on Ba1), 31% on Ir and 12% on O. Under 40 cm⁻¹ the fit can be off by tens of cm⁻¹, and can hide a weak instability.", "A separate calculation of its harmonic spectrum, by frozen waves, found no imaginary mode at its own wavevectors.", "The remaining notes are on the crystal's structure and ground state.", "The ground state's band edges weren't searched for again with spin–orbit coupling, so its gap with that may be too wide.", "Without a U, the gap in r²SCAN of a compound with moments on an open d shell can be several times too narrow."]}, "run_times": {"this_property": ["Drawing of randomly displaced supercells: 2 s on 4 vCPUs (AMD EPYC).", "r²SCAN single point, 50 runs (spin-polarised): from 32 s (96 atoms, 6 k-points) to 3.1 min (160 atoms, 8 k-points) on 16 vCPUs (AMD EPYC), summing to 71 min.", "PBEsol+U single point (32 atoms, 24 k-points, spin-polarised): 39 s on 4 vCPUs (AMD EPYC).", "PBEsol+U single point, 2 runs (32 atoms, spin-polarised): 39 s (80 k-points) and 40 s (96 k-points) on 16 vCPUs (AMD EPYC).", "PBEsol+U relaxation (32 atoms, 48 k-points, spin-polarised, 6 steps): 47 s on 16 vCPUs (AMD EPYC).", "PBEsol+U single point with band energies, 3 runs (32 atoms, 80 k-points, spin-polarised): from 53 s (bands at 7 k-points) to 98 s (bands at 87 k-points) on 16 vCPUs (AMD EPYC), summing to 3.6 min.", "PBEsol+U DFPT permittivity and Born charges with their ground state (32 atoms, 80 k-points, 320-point k-mesh for the field's response in a reduced basis, spin-polarised): 15 min on 32 vCPUs (AMD EPYC).", "phono3py and FourPhonon, phonon Boltzmann transport with three-phonon scattering and randomly sampled four-phonon processes, after a fit of force constants to given forces (32 atoms, 147 three-phonon q-points): 5.5 min on 16 vCPUs (AMD EPYC).", "Together these used 30 vCPU-hours."]}}